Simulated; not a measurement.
{"material": "Ni₂Si on CdZnTe₂(001)", "family": "semiconductors under one contact", "design": {"semiconductor": "CdZnTe2", "face": "(001)", "contact": "Ni2Si"}, "name": "Ni₂Si on CdZnTe₂(001)", "semiconductor": "CdZnTe2", "semiconductor_face": "(001)", "contact": "Ni2Si", "contact_structure": "Co₂Si type", "contact_space_group": "Pnma", "spin": "none, so any magnetic order is left out", "terminating_element": null, "segregated_element": null, "method": "Periodic cells of alternating semiconductor and contact, each with two interfaces and its own orientation of the contact, which takes the strain. The learned potential PET-MAD chose each cell's endings and arrangement. Our DFT code then relaxed all but the semiconductor's middle in r²SCAN (PAW, 480 eV). A barrier joins r²SCAN's Fermi level to the bulk's HSE06 band edges through the electrostatic potential in that middle, with spin–orbit coupling in the valence edge. It and the interface energy are means of the cell's two interfaces. The interface energy is against the bulk semiconductor and the strained contact, whose strain energy is the learned potential's, at the chemical potentials given, and against the pure element for any added atoms. A relaxation has settled once its forces are under 0.12 eV/Å and the next step promises under 0.03 eV, or once they are under 0.35 eV/Å and two steps have gained under 0.03 eV.", "check_against_measurements": {"summary": "The calculated electron barriers were compared with 84 published values, for cleanly laid metals and a few silicides on 16 semiconductors, and their difference between two semiconductors under one contact was 0.42 eV off (root mean square), or 0.38 eV without two partly finished cases. Diamond, SiC, GaN and ZnO were then set aside, as their barriers had been 0.6 to 1.2 eV off in separate checks of changing the contact, and on the other eleven it was 0.30 eV off, against 0.58 eV for predicting none, with barriers that were 0.16 eV too low on average, and nearly 0.4 eV on ZnS, ZnTe and CdTe. The difference between two contacts on one III–V crystal was worse than predicting none, and so was that between two nitrides or other such compounds on Si or Ge. On Ge, counting a later comparison, six of the seven contacts that were calculated under 0.35 eV measure 0.49 to 0.60. The ordered alloys, InAs, GaSb, AlSb, AlP, BP, BAs, BeTe, CdSe, the polar faces of CdS, compound contacts on any of these but Si and Ge, hole barriers, interface energies and the effect of changing the face are unchecked.", "properties": {"electron barrier": {"bar": "missed, with an error in a change of 0.42 eV, against a bar of 0.40 and 1.50 for predicting no change, once two partly finished cases are counted", "least_change_taken_as_resolved": "0.45 eV"}}, "failed": {"a barrier's change between two contacts on one III–V crystal": "an error in a change of 0.22 eV, against a bar of 0.40 and 0.17 for predicting no change", "a barrier's change between two nitrides or other such compounds on Si or Ge": "an error in a change of 0.36 eV, against a bar of 0.40 and 0.26 for predicting no change"}}, "notes": ["with one cell, the barrier is that of the arrangement found, and another search could give a different one", "every interface is clean and at 0 K; the search lets the outer 3 to 4 Å of each crystal mix, which for a reactive metal can take up most or all of the contact, as that may be only 11 Å thick", "the search is short and can miss the lowest arrangement, and the barriers have no image lowering or band bending", "the k-mesh is shifted to leave out the zone's centre, so states at a band's very edge aren't sampled; a negative barrier means that the Fermi level lies in the band, and its size is rough", "VASP supplied the band edges' small steps from the k-mesh to the true extrema, and the spin–orbit shift", "CdZnTe₂ is an ordered crystal, which stands for the alloy with equal parts", "a parent compound's calculated gap is 0.2 to 0.4 eV too narrow, so this crystal's is probably narrower than the real alloy's"], "caution": "Some of these results are doubtful; see the notes after them.", "electron_barrier_eV": 0.84, "hole_barrier_eV": 0.64, "hse06_band_gap_eV": 1.48, "interface_energy_J_per_m2": 1.24, "values_are": "means over the cells", "cells_without_a_result": 0, "barrier_standard_error_eV": 0.34, "barrier_standard_error_is": "from the difference between a cell's two interfaces", "chemical_potentials_against_the_elements_eV": {"Cd": -0.74, "Zn": -0.74, "Te": -0.37, "Ni": -0.4, "Si": -0.79}, "cells": [{"contact_face": "(100)", "contact_strains_percent": [0.8, -4.5], "area_angstrom2": 99.8, "formula": "Cd20Ni86Si40Te45Zn20", "electron_barrier_eV": 0.84, "hole_barrier_eV": 0.64, "interface_energy_J_per_m2": 1.24, "rough_electron_barriers_at_the_semiconductors_upper_and_lower_faces_from_the_field_in_its_middle_eV": [0.5, 1.18], "k_mesh": [4, 4, 1], "largest_force_eV_per_angstrom": 0.071, "relaxation_settled": true, "thickest_mixed_layer_angstrom": 0.0, "contact_atoms": 126, "contact_atoms_over_3.6_angstrom_from_the_semiconductors": 86, "structure_from_the_learned_potential": {"lattice_angstrom": [[4.468, 8.936, 0.0], [-8.936, 4.468, 0.0], [1.062, -5.522, 40.743]], "species": ["Ni", "Ni", "Ni", "Ni", "Ni", "Ni", "Ni", "Ni", "Ni", "Ni", "Ni", "Ni", "Si", "Si", "Si", "Si", "Ni", "Si", "Si", "Si", "Si", "Ni", "Ni", "Ni", "Ni", "Ni", "Ni", "Ni", "Ni", "Ni", "Ni", "Ni", "Te", "Te", "Te", "Cd", "Te", "Cd", "Te", "Cd", "Cd", "Cd", "Te", "Te", "Te", "Te", "Te", "Zn", "Zn", "Zn", "Zn", "Zn", "Te", "Te", "Te", "Te", "Te", "Cd", "Cd", "Cd", "Cd", "Cd", "Te", "Te", "Te", "Te", "Te", "Zn", "Zn", "Zn", "Zn", "Zn", "Te", "Te", "Te", "Te", "Te", "Cd", "Cd", "Cd", "Cd", "Cd", "Te", "Te", "Te", "Te", "Te", "Zn", "Zn", "Zn", "Zn", "Zn", "Te", "Te", "Te", "Te", "Te", "Cd", "Cd", "Cd", "Cd", "Cd", "Te", "Te", "Te", "Te", "Te", "Zn", "Zn", "Zn", "Zn", "Zn", "Te", "Te", "Te", "Te", "Te", "Ni", "Ni", "Ni", "Ni", "Ni", "Ni", "Ni", "Ni", "Ni", "Si", "Si", "Si", "Si", "Ni", "Si", "Si", "Si", "Si", "Ni", "Ni", "Ni", "Ni", "Ni", "Ni", "Ni", "Ni", "Ni", "Ni", "Ni", "Ni", "Ni", "Ni", "Ni", "Ni", "Si", "Si", "Si", "Si", "Si", "Si", "Si", "Si", "Ni", "Ni", "Ni", "Ni", "Ni", "Ni", "Ni", "Ni", "Ni", "Ni", "Ni", "Ni", "Ni", "Ni", "Ni", "Ni", "Si", "Si", "Si", "Si", "Si", "Si", "Si", "Si", "Ni", "Ni", "Ni", "Ni", "Ni", "Ni", "Ni", "Ni", "Ni", "Ni", "Ni", "Ni", "Ni", "Ni", "Ni", "Ni", "Si", "Si", "Si", "Si", "Si", "Si", "Si", "Si", "Ni", "Ni", "Ni", "Ni"], "cartesian_positions_angstrom": [[-3.708, 4.144, -17.491], [-2.596, 11.932, -17.466], [-0.35, 5.268, -17.425], [2.936, 6.368, -17.39], [-6.315, 6.427, -17.081], [0.385, 8.62, -17.046], [-2.976, 7.492, -17.051], [-0.774, 0.756, -17.013], [-1.543, 3.174, -16.509], [-3.76, 9.872, -16.372], [-0.358, 10.92, -16.389], [1.76, 4.187, -16.349], [-5.508, 4.09, -15.999], [-2.248, 5.303, -15.979], [-4.501, 12.009, -15.917], [1.097, 6.281, -15.792], [-7.561, 4.805, -15.802], [-5.041, 8.053, -15.746], [-1.684, 9.246, -15.727], [0.414, 2.432, -15.743], [-2.697, 1.401, -15.703], [-0.944, 7.056, -15.663], [-4.338, 5.91, -15.649], [2.317, 8.087, -15.591], [-3.479, 3.53, -15.019], [-5.729, 10.147, -14.908], [-2.411, 11.455, -14.89], [-0.285, 4.573, -14.851], [-3.085, 7.881, -14.631], [0.225, 9.073, -14.57], [-6.566, 6.799, -14.557], [-0.598, 0.676, -14.518], [-3.714, 9.909, -13.37], [1.715, 4.417, -13.282], [-7.336, 4.695, -13.249], [-0.468, 11.21, -13.113], [-2.153, 4.236, -13.048], [-1.058, 7.177, -13.009], [2.111, 8.802, -12.953], [-4.458, 6.332, -12.938], [2.296, 6.572, -11.082], [-2.041, 2.122, -11.076], [-0.229, 11.188, -10.241], [-0.318, 6.682, -10.24], [-4.315, 6.739, -10.19], [0.471, 2.188, -10.108], [-4.146, 11.201, -10.061], [-4.522, 4.55, -8.792], [-4.483, 8.947, -8.722], [-0.104, 8.91, -8.753], [-0.054, 4.342, -8.688], [0.031, 0.021, -8.621], [-6.653, 4.467, -7.177], [2.212, 4.498, -7.237], [2.168, 8.944, -7.283], [-2.291, 4.443, -7.254], [-2.26, 8.927, -7.2], [-2.234, 11.169, -5.514], [-6.702, 6.702, -5.514], [2.234, 6.702, -5.514], [-2.234, 2.234, -5.514], [-2.234, 6.702, -5.514], [0.0, 11.169, -3.791], [-4.468, 6.702, -3.791], [-4.468, 11.169, -3.791], [0.0, 2.234, -3.791], [0.0, 6.702, -3.791], [-4.468, 4.468, -2.326], [-4.468, 8.936, -2.326], [0.0, 0.0, -2.326], [0.0, 4.468, -2.326], [0.0, 8.936, -2.326], [-6.702, 4.468, -0.862], [2.234, 4.468, -0.862], [2.234, 8.936, -0.862], [-2.234, 4.468, -0.862], [-2.234, 8.936, -0.862], [-2.234, 11.169, 0.862], [-6.702, 6.702, 0.862], [2.234, 6.702, 0.862], [-2.234, 2.234, 0.862], [-2.234, 6.702, 0.862], [0.0, 11.169, 2.586], [-4.468, 6.702, 2.586], [-4.468, 11.169, 2.586], [0.0, 2.234, 2.586], [0.0, 6.702, 2.586], [-4.468, 4.468, 4.05], [-4.468, 8.936, 4.05], [0.0, 0.0, 4.05], [0.0, 4.468, 4.05], [0.0, 8.936, 4.05], [-6.702, 4.468, 5.514], [2.234, 4.468, 5.514], [2.234, 8.936, 5.514], [-2.234, 4.468, 5.514], [-2.234, 8.936, 5.514], [-2.276, 11.161, 7.209], [-6.636, 6.706, 7.212], [2.281, 6.697, 7.232], [-2.176, 2.228, 7.232], [-2.315, 6.714, 7.234], [-4.484, 2.289, 8.892], [-0.02, 6.707, 8.888], [0.086, 2.187, 8.95], [-4.448, 11.104, 9.029], [-4.499, 6.733, 9.071], [0.021, 8.984, 10.261], [-0.042, 4.454, 10.306], [-4.334, 13.35, 10.459], [-4.458, 4.464, 10.465], [-4.562, 8.945, 10.63], [2.287, 9.159, 11.692], [-2.21, 4.26, 11.853], [-2.168, 8.528, 11.855], [1.995, 4.864, 11.938], [-6.592, 4.194, 11.965], [-1.712, 6.433, 13.255], [1.981, 7.279, 13.291], [-1.924, 1.993, 13.527], [1.535, 3.093, 13.725], [-0.883, 9.668, 13.729], [-4.088, 8.585, 13.757], [-6.1, 3.161, 14.257], [0.685, 5.404, 14.256], [-2.681, 4.29, 14.339], [-6.744, 5.4, 14.394], [-0.043, 7.55, 14.406], [3.335, 8.721, 14.43], [-3.503, 6.409, 14.564], [-4.898, 10.99, 14.547], [-3.994, 2.493, 14.525], [-0.558, 3.605, 14.623], [-2.842, 10.295, 14.752], [-6.169, 9.212, 14.817], [0.122, 1.531, 15.09], [1.218, 9.328, 15.076], [-5.489, 7.091, 15.227], [-2.124, 8.131, 15.221], [-4.744, 4.711, 15.656], [-1.28, 5.808, 15.704], [-3.567, 12.667, 15.687], [1.957, 6.977, 15.753], [-2.106, 2.505, 16.093], [-0.962, 10.374, 16.135], [1.238, 3.635, 16.212], [-4.296, 9.161, 16.244], [-3.535, 6.795, 16.848], [-6.878, 5.701, 16.791], [-0.171, 7.935, 16.762], [3.171, 9.063, 16.737], [-2.811, 4.615, 16.903], [-6.164, 3.518, 16.974], [0.55, 5.751, 17.023], [-5.017, 11.349, 16.94], [-0.027, 1.874, 17.375], [1.098, 9.705, 17.335], [-5.61, 7.444, 17.497], [-2.235, 8.569, 17.438], [-0.763, 4.014, 17.661], [-4.082, 2.91, 17.651], [-6.311, 9.622, 17.683], [-2.969, 10.728, 17.667], [-1.521, 6.386, 18.219], [-4.88, 5.252, 18.227], [1.828, 7.546, 18.216], [-8.253, 4.173, 18.212], [-1.916, 1.947, 18.686], [-0.775, 9.79, 18.693], [1.405, 3.089, 18.721], [-4.133, 8.678, 18.745], [-2.715, 4.344, 19.254], [-6.058, 3.224, 19.271], [0.644, 5.457, 19.301], [-4.937, 11.055, 19.278], [-3.427, 6.51, 19.494], [-6.79, 5.397, 19.469], [-0.076, 7.633, 19.475], [3.276, 8.75, 19.506], [-0.655, 3.722, 19.949], [-3.982, 2.611, 19.936], [-6.215, 9.315, 19.98], [-2.871, 10.425, 19.965], [0.078, 1.556, 20.171], [1.204, 9.376, 20.167], [-5.505, 7.127, 20.149], [-2.134, 8.252, 20.171], [-1.362, 5.855, 20.75], [-4.704, 4.728, 20.769], [1.979, 6.994, 20.737], [-3.561, 12.58, 20.744], [-2.102, 2.516, 21.229], [-0.979, 10.355, 21.218], [1.245, 3.632, 21.23], [-4.312, 9.172, 21.242], [-3.544, 6.813, 21.78], [-6.886, 5.703, 21.755], [-0.185, 7.947, 21.767], [3.184, 9.065, 21.781], [-2.823, 4.683, 22.107], [-6.178, 3.572, 22.136], [0.532, 5.799, 22.088], [-5.044, 11.364, 21.98], [0.002, 1.854, 22.485], [1.108, 9.678, 22.461], [-5.612, 7.414, 22.465], [-2.244, 8.541, 22.493], [-0.745, 4.035, 22.703], [-4.097, 2.938, 22.71], [-6.316, 9.614, 22.679], [-2.989, 10.728, 22.674]]}, "structure_relaxed_in_r2scan": {"lattice_angstrom": [[4.468, 8.936, 0.0], [-8.936, 4.468, 0.0], [1.067, -5.518, 40.8]], "species": ["Ni", "Ni", "Ni", "Ni", "Ni", "Ni", "Ni", "Ni", "Ni", "Ni", "Ni", "Ni", "Si", "Si", "Si", "Si", "Ni", "Si", "Si", "Si", "Si", "Ni", "Ni", "Ni", "Ni", "Ni", "Ni", "Ni", "Ni", "Ni", "Ni", "Ni", "Te", "Te", "Te", "Cd", "Te", "Cd", "Te", "Cd", "Cd", "Cd", "Te", "Te", "Te", "Te", "Te", "Zn", "Zn", "Zn", "Zn", "Zn", "Te", "Te", "Te", "Te", "Te", "Cd", "Cd", "Cd", "Cd", "Cd", "Te", "Te", "Te", "Te", "Te", "Zn", "Zn", "Zn", "Zn", "Zn", "Te", "Te", "Te", "Te", "Te", "Cd", "Cd", "Cd", "Cd", "Cd", "Te", "Te", "Te", "Te", "Te", "Zn", "Zn", "Zn", "Zn", "Zn", "Te", "Te", "Te", "Te", "Te", "Cd", "Cd", "Cd", "Cd", "Cd", "Te", "Te", "Te", "Te", "Te", "Zn", "Zn", "Zn", "Zn", "Zn", "Te", "Te", "Te", "Te", "Te", "Ni", "Ni", "Ni", "Ni", "Ni", "Ni", "Ni", "Ni", "Ni", "Si", "Si", "Si", "Si", "Ni", "Si", "Si", "Si", "Si", "Ni", "Ni", "Ni", "Ni", "Ni", "Ni", "Ni", "Ni", "Ni", "Ni", "Ni", "Ni", "Ni", "Ni", "Ni", "Ni", "Si", "Si", "Si", "Si", "Si", "Si", "Si", "Si", "Ni", "Ni", "Ni", "Ni", "Ni", "Ni", "Ni", "Ni", "Ni", "Ni", "Ni", "Ni", "Ni", "Ni", "Ni", "Ni", "Si", "Si", "Si", "Si", "Si", "Si", "Si", "Si", "Ni", "Ni", "Ni", "Ni", "Ni", "Ni", "Ni", "Ni", "Ni", "Ni", "Ni", "Ni", "Ni", "Ni", "Ni", "Ni", "Si", "Si", "Si", "Si", "Si", "Si", "Si", "Si", "Ni", "Ni", "Ni", "Ni"], "cartesian_positions_angstrom": [[-3.716, 4.184, -17.496], [-2.614, 11.967, -17.486], [-0.357, 5.301, -17.43], [2.935, 6.408, -17.407], [-6.312, 6.383, -17.099], [0.426, 8.582, -17.066], [-2.981, 7.476, -17.088], [-0.763, 0.729, -17.044], [-1.548, 3.162, -16.484], [-3.748, 9.87, -16.343], [-0.35, 10.912, -16.382], [1.759, 4.193, -16.337], [-5.512, 4.09, -16.002], [-2.261, 5.305, -15.969], [-4.485, 12.004, -15.897], [1.091, 6.296, -15.762], [-7.567, 4.804, -15.777], [-5.044, 8.055, -15.758], [-1.672, 9.225, -15.769], [0.425, 2.431, -15.787], [-2.711, 1.381, -15.71], [-0.952, 7.046, -15.679], [-4.348, 5.911, -15.644], [2.34, 8.088, -15.592], [-3.486, 3.533, -15.024], [-5.742, 10.164, -14.927], [-2.375, 11.462, -14.877], [-0.3, 4.568, -14.853], [-3.084, 7.894, -14.647], [0.207, 9.051, -14.584], [-6.59, 6.834, -14.568], [-0.622, 0.73, -14.529], [-3.721, 9.92, -13.386], [1.712, 4.442, -13.281], [-7.324, 4.701, -13.26], [-0.433, 11.166, -13.104], [-2.168, 4.241, -13.042], [-1.061, 7.165, -13.023], [2.105, 8.837, -12.963], [-4.482, 6.358, -12.951], [2.282, 6.592, -11.068], [-2.044, 2.116, -11.064], [-0.221, 11.189, -10.213], [-0.327, 6.676, -10.241], [-4.338, 6.735, -10.193], [0.472, 2.185, -10.11], [-4.156, 11.205, -10.066], [-4.511, 4.557, -8.781], [-4.484, 8.953, -8.727], [-0.097, 8.906, -8.749], [-0.045, 4.324, -8.679], [0.025, 0.029, -8.622], [-6.657, 4.466, -7.177], [2.218, 4.493, -7.234], [2.17, 8.94, -7.276], [-2.277, 4.448, -7.249], [-2.262, 8.923, -7.201], [-2.234, 11.169, -5.514], [-6.702, 6.702, -5.514], [2.234, 6.702, -5.514], [-2.234, 2.234, -5.514], [-2.234, 6.702, -5.514], [0.0, 11.169, -3.791], [-4.468, 6.702, -3.791], [-4.468, 11.169, -3.791], [0.0, 2.234, -3.791], [0.0, 6.702, -3.791], [-4.468, 4.468, -2.326], [-4.468, 8.936, -2.326], [0.0, 0.0, -2.326], [0.0, 4.468, -2.326], [0.0, 8.936, -2.326], [-6.702, 4.468, -0.862], [2.234, 4.468, -0.862], [2.234, 8.936, -0.862], [-2.234, 4.468, -0.862], [-2.234, 8.936, -0.862], [-2.234, 11.169, 0.862], [-6.702, 6.702, 0.862], [2.234, 6.702, 0.862], [-2.234, 2.234, 0.862], [-2.234, 6.702, 0.862], [0.0, 11.169, 2.586], [-4.468, 6.702, 2.586], [-4.468, 11.169, 2.586], [0.0, 2.234, 2.586], [0.0, 6.702, 2.586], [-4.468, 4.468, 4.05], [-4.468, 8.936, 4.05], [0.0, 0.0, 4.05], [0.0, 4.468, 4.05], [0.0, 8.936, 4.05], [-6.702, 4.468, 5.514], [2.234, 4.468, 5.514], [2.234, 8.936, 5.514], [-2.234, 4.468, 5.514], [-2.234, 8.936, 5.514], [-2.298, 11.162, 7.216], [-6.638, 6.706, 7.218], [2.269, 6.696, 7.235], [-2.203, 2.226, 7.227], [-2.334, 6.715, 7.236], [-4.5, 2.296, 8.885], [-0.04, 6.704, 8.876], [0.061, 2.176, 8.93], [-4.468, 11.091, 9.043], [-4.508, 6.748, 9.086], [0.041, 8.983, 10.241], [-0.063, 4.432, 10.288], [-4.347, 13.353, 10.44], [-4.471, 4.47, 10.461], [-4.575, 8.95, 10.688], [2.278, 9.172, 11.68], [-2.226, 4.278, 11.855], [-2.159, 8.517, 11.86], [1.934, 4.906, 11.918], [-6.612, 4.204, 11.951], [-1.726, 6.44, 13.24], [1.994, 7.315, 13.288], [-1.935, 1.99, 13.509], [1.546, 3.098, 13.701], [-0.843, 9.651, 13.704], [-4.091, 8.571, 13.722], [-6.082, 3.171, 14.261], [0.681, 5.408, 14.175], [-2.681, 4.292, 14.314], [-6.736, 5.405, 14.371], [-0.042, 7.536, 14.411], [3.344, 8.717, 14.427], [-3.518, 6.41, 14.539], [-4.886, 10.986, 14.556], [-3.982, 2.487, 14.534], [-0.547, 3.594, 14.558], [-2.829, 10.28, 14.629], [-6.162, 9.215, 14.755], [0.126, 1.52, 15.043], [1.228, 9.31, 15.052], [-5.492, 7.097, 15.195], [-2.126, 8.134, 15.189], [-4.73, 4.71, 15.67], [-1.249, 5.768, 15.696], [-3.554, 12.657, 15.699], [1.959, 6.929, 15.754], [-2.103, 2.542, 16.082], [-0.999, 10.378, 16.12], [1.232, 3.706, 16.201], [-4.294, 9.199, 16.221], [-3.534, 6.808, 16.835], [-6.879, 5.727, 16.78], [-0.175, 7.947, 16.748], [3.168, 9.08, 16.729], [-2.81, 4.64, 16.92], [-6.169, 3.545, 16.987], [0.537, 5.79, 17.076], [-5.024, 11.381, 16.956], [-0.034, 1.918, 17.283], [1.087, 9.739, 17.264], [-5.619, 7.486, 17.423], [-2.246, 8.602, 17.378], [-0.764, 4.032, 17.658], [-4.09, 2.921, 17.625], [-6.307, 9.651, 17.672], [-2.973, 10.754, 17.66], [-1.525, 6.441, 18.243], [-4.893, 5.293, 18.24], [1.815, 7.606, 18.232], [-8.268, 4.237, 18.232], [-1.882, 1.87, 18.681], [-0.738, 9.716, 18.691], [1.424, 3.009, 18.713], [-4.107, 8.608, 18.739], [-2.7, 4.313, 19.242], [-6.05, 3.196, 19.267], [0.66, 5.421, 19.316], [-4.92, 11.03, 19.278], [-3.407, 6.453, 19.561], [-6.769, 5.34, 19.561], [-0.048, 7.576, 19.575], [3.302, 8.693, 19.604], [-0.636, 3.664, 19.896], [-3.964, 2.56, 19.868], [-6.189, 9.258, 19.916], [-2.85, 10.371, 19.906], [0.092, 1.527, 20.214], [1.221, 9.35, 20.192], [-5.488, 7.09, 20.16], [-2.121, 8.219, 20.191], [-1.342, 5.777, 20.79], [-4.668, 4.65, 20.803], [2.013, 6.922, 20.775], [-3.534, 12.51, 20.789], [-2.132, 2.584, 21.235], [-0.991, 10.412, 21.223], [1.235, 3.682, 21.242], [-4.327, 9.232, 21.253], [-3.54, 6.824, 21.802], [-6.88, 5.72, 21.797], [-0.195, 7.971, 21.812], [3.179, 9.097, 21.836], [-2.836, 4.713, 22.225], [-6.181, 3.606, 22.232], [0.528, 5.839, 22.185], [-5.057, 11.414, 22.102], [0.003, 1.88, 22.512], [1.096, 9.71, 22.46], [-5.606, 7.448, 22.449], [-2.259, 8.57, 22.497], [-0.735, 4.05, 22.74], [-4.106, 2.949, 22.767], [-6.316, 9.63, 22.72], [-2.99, 10.747, 22.709]]}}], "notes_on_the_results": {"notes": ["in cell 1 the two interfaces together are rich in the semiconductor's anions, as the search could choose among a face's endings and add atoms; a real contact with fewer to draw on could have another barrier", "the chemical potentials given are in the middle of the range that the two crystals allow; the search could add or remove atoms at those, as if from a reservoir, and the interface energy includes what that gained; had the two crystals been their only source, with pure elements left over, the same cells would give about 1.7 J/m², or less if those elements reacted in turn"]}, "run_times": ["structure search with the learned potential PET-MAD (211 atoms): 1,082 s on 16 vCPUs (AMD EPYC).", "r²SCAN relaxation in our DFT code (211 atoms): 390 s on 60 vCPUs (AMD EPYC).", "r²SCAN single point in our DFT code (211 atoms): 1,964 s on 60 vCPUs (AMD EPYC)."]}